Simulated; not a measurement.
{"material": "amorphous SiO₂/largely crystalline HfO₂ with an oxide layer of 75% Zr and 25% Gd", "family": "dipole layers between amorphous silica and largely crystalline hafnia", "design": {"dopant": "Gd", "codopant": "Zr", "share": 75}, "added_cations_1e14_per_cm2": {"Gd": 1.81, "Zr": 5.44}, "method": "Learned potentials made this structure. NEP89 quenched the two films, and PET-MAD relaxed them, and then, with every mass set to 25 u, melted the middle of the stack at 5000 K, held it at 3200 K for 4.5 ps, cooled it to 1400 K in 9 ps and then to 100 K, and relaxed it. r²SCAN in VASP at 420 eV (PAW, Γ point, dipole correction) then relaxed it for up to 12 steps, towards 0.12 eV/Å. Atoms tagged 0 stayed where the potentials put them, and those tagged 2 moved as one body. A threshold shift is the vacuum step of a blank, which is the same stack with a layer of HfO₂, less this stack's. The learned potential is poor for open 4f shells, so it melted Y in place of Gd, and only the DFT relaxation tells the two apart. There Gd is trivalent, with its 4f electrons held in the core, so their levels are left out of the gap. Our DFT code has no PAW file of Eu, Gd or Yb with 4f in the core, so VASP calculated these cells. The undoped ones are our DFT code's.", "check_against_measurements": "This method missed its check: for six elements, differences between mean shifts were 0.32 V off, where 0.25 was allowed and predicting no change gives 0.44. That supports a large change's direction, and not its size. The other quantities are unchecked. Measured with Gd alone, in other stacks: about −0.35 V from a cap of unknown dose, though +0.11 V without the gate's silicon overlayer (Caraveo-Frescas et al., Applied Physics Letters, 2012). No measured shift was compared for Zr.", "limits": "There is no silicon channel, gate metal or fixed charge, and the layer was put at the interface by hand. The potentials have no explicit long-range electrostatics. PET-MAD's energies favour large dipoles more than r²SCAN's do, so it probably exaggerates differences between layers. The slab's free faces can set its gap. The melt's height is fixed by an assumed volume for each oxide, which the added thickness mostly repeats.", "note": "This is one small glass. Its step scatters from glass to glass by 0.6 to 1.2 V, depending on the layer, so only the mean of many is a prediction. A state's shares are of its weight inside VASP's PAW spheres, and another division would give other shares.", "zero_of_the_shifts": "The blank only adds HfO₂ to HfO₂, which should shift nothing, yet its vacuum step lies 0.26 ± 0.05 V from that of the stack with no layer, for an unknown cause. So the zero of these shifts is unsure by about that much, and those from the blank were mostly more negative than the measured ones. This layer's mean shift is negative from the blank and positive from the stack with no layer, so the calculation doesn't show which way it moves a threshold.", "threshold_shift_of_all_cells_V": {"mean": -0.094, "standard_error": 0.072, "cells": 128, "mean_from_the_stack_with_no_layer": 0.171}, "r2SCAN": {"vacuum_step_hafnia_less_silica_eV": -2.552, "slab_gap_eV": 3.395, "highest_filled_state_shares": {"O": 0.96, "Si": 0.01, "Hf": 0.0, "Zr": 0.0, "Gd": 0.03}, "lowest_empty_state_shares": {"O": 0.15, "Si": 0.0, "Hf": 0.81, "Zr": 0.04, "Gd": 0.0}, "threshold_shift_V": 0.646, "largest_force_left_eV_per_angstrom": 0.42, "dopants": {"Gd": {"effective_coordination_number": 5.86, "oxygen_bond_angstrom": 2.365, "share_of_its_oxygens_on_Si": 0.69, "share_of_its_oxygens_on_Hf": 0.38}, "Zr": {"effective_coordination_number": 5.08, "oxygen_bond_angstrom": 2.068, "share_of_its_oxygens_on_Si": 0.56, "share_of_its_oxygens_on_Hf": 0.41}}, "Si_O_Si_bridges": 37, "oxygens_on_one_Si": 22, "O_O_bonds": 0}, "structure_from_the_learned_potentials": {"cell_angstrom": [10.5, 10.5, 29.0], "elements": "O O O O O Si O Si O O O O Si O Si O Si O Si O O O O Si O Si Si Si O Si O O O Si O Si Si O Si Si O O Si O O Si O Si O O O O O O O Si Si O O O O Si O O O O O O Si O O Si O Hf O O O O Hf Hf O O Hf O O Hf O O Hf O Hf O O O O O Hf O Hf O O O O O O O Hf O O O Hf Hf Hf O O Hf O Hf Hf O O O Hf Hf Hf O O O O O O Hf Hf Hf O O Hf O O O O O O Hf Zr O O O O O O O O O Zr Zr O O Zr O O Zr Gd O Zr O Gd", "tags": "00010111010101100110000000010110111000000010110111001100010111111011110112222121121122112121222212112222122121122112121222111122211211121111121211111111111111111111111", "positions_angstrom": [[1.98, 3.914, 7.848], [7.871, 2.614, 7.966], [5.545, 5.747, 6.47], [5.96, 6.731, 12.44], [4.013, 0.08, 5.89], [2.493, 4.975, 15.578], [3.503, 3.188, 10.664], [0.443, 4.888, 11.528], [9.98, 6.447, 5.088], [8.951, 2.678, 13.299], [4.756, 4.007, 8.238], [0.653, 0.608, 13.425], [0.583, 4.335, 8.578], [7.304, 9.477, 9.736], [5.039, 7.995, 11.958], [0.914, 9.46, 8.827], [7.845, 2.907, 6.351], [0.853, 3.344, 11.816], [2.085, 10.467, 9.501], [8.814, 4.104, 5.83], [8.344, 1.584, 5.515], [6.611, 7.559, 8.147], [1.002, 4.284, 5.434], [5.262, 9.753, 6.506], [1.362, 9.98, 6.314], [8.335, 0.04, 6.038], [10.143, 5.045, 5.928], [0.422, 10.315, 11.943], [5.351, 8.254, 5.882], [5.715, 5.151, 12.171], [1.402, 0.911, 15.943], [2.798, 0.661, 8.141], [9.46, 5.106, 12.15], [8.096, 0.041, 10.646], [4.436, 1.398, 15.899], [9.176, 7.733, 5.726], [5.084, 4.227, 6.668], [10.095, 8.07, 7.023], [2.203, 3.553, 6.26], [0.196, 9.522, 7.379], [6.27, 3.27, 6.1], [4.989, 9.603, 8.093], [1.435, 10.354, 14.71], [9.394, 0.018, 7.293], [8.887, 0.974, 9.651], [4.872, 3.571, 9.792], [2.123, 1.965, 5.955], [7.572, 4.138, 16.614], [9.26, 10.233, 11.807], [5.43, 4.898, 10.598], [6.756, 10.362, 6.377], [8.835, 9.25, 5.109], [5.299, 9.398, 12.752], [2.846, 9.701, 14.25], [10.26, 2.956, 8.75], [2.582, 0.539, 6.542], [6.294, 7.138, 6.6], [5.222, 8.156, 10.36], [7.734, 7.048, 5.919], [4.509, 4.5, 13.099], [8.418, 3.316, 10.626], [8.474, 3.804, 12.182], [7.009, 4.294, 12.634], [1.54, 5.734, 12.361], [1.078, 0.616, 10.698], [10.331, 5.324, 7.531], [5.733, 2.243, 9.971], [0.64, 5.175, 9.95], [8.807, 2.514, 9.269], [5.335, 9.494, 16.196], [3.7, 4.014, 5.852], [6.001, 8.724, 9.085], [1.848, 3.816, 14.559], [1.743, 7.338, 22.384], [5.24, 0.654, 23.912], [10.492, 0.968, 22.086], [5.239, 3.462, 23.85], [0.59, 8.984, 15.026], [8.743, 2.087, 22.379], [4.91, 0.321, 17.643], [3.54, 7.561, 12.288], [1.74, 0.655, 23.907], [5.51, 6.374, 18.578], [8.733, 2.556, 20.095], [5.244, 8.715, 23.858], [5.243, 7.339, 22.388], [3.984, 4.423, 15.92], [3.135, 9.795, 17.857], [3.493, 10.003, 23.483], [1.665, 10.034, 19.839], [10.494, 10.005, 23.482], [10.055, 5.217, 18.935], [3.492, 0.969, 22.092], [8.743, 5.902, 23.909], [5.238, 5.901, 23.912], [6.996, 8.747, 21.907], [3.525, 3.222, 19.759], [10.492, 6.221, 22.09], [8.739, 1.207, 18.231], [5.029, 9.972, 19.619], [1.741, 5.901, 23.905], [3.492, 6.222, 22.089], [1.739, 3.462, 23.844], [6.992, 6.222, 22.096], [0.112, 2.332, 18.08], [3.486, 3.491, 21.894], [10.49, 4.751, 23.474], [6.929, 0.292, 18.196], [10.492, 8.742, 21.904], [8.747, 7.702, 20.172], [0.144, 3.52, 19.752], [3.488, 4.752, 23.476], [5.241, 2.087, 22.383], [8.745, 10.298, 19.894], [3.511, 7.026, 18.356], [6.994, 10.005, 23.488], [5.313, 2.325, 20.31], [1.741, 2.086, 22.376], [6.954, 9.258, 19.805], [1.745, 8.713, 23.853], [8.741, 3.463, 23.848], [10.487, 3.493, 21.891], [1.546, 6.205, 18.542], [4.767, 10.307, 14.567], [10.396, 8.991, 19.765], [10.239, 10.2, 17.92], [6.99, 3.496, 21.897], [6.992, 0.972, 22.098], [8.744, 8.714, 23.861], [1.702, 2.162, 20.204], [3.468, 1.861, 18.283], [6.99, 4.752, 23.481], [6.844, 3.612, 19.778], [3.391, 8.702, 19.679], [6.656, 3.547, 15.442], [8.747, 0.656, 23.909], [8.636, 6.638, 18.323], [7.25, 5.509, 19.596], [4.943, 4.503, 19.074], [0.103, 7.614, 18.29], [9.111, 4.224, 16.194], [3.501, 8.745, 21.902], [1.721, 7.504, 20.272], [8.743, 7.341, 22.389], [7.971, 0.826, 13.564], [7.062, 0.705, 11.687], [8.736, 7.648, 16.585], [7.472, 3.033, 17.896], [1.598, 5.026, 16.923], [1.982, 4.622, 19.707], [7.004, 5.571, 17.152], [0.908, 8.816, 12.173], [3.712, 1.899, 13.205], [5.187, 7.487, 20.274], [2.695, 3.493, 12.507], [1.948, 7.521, 13.314], [3.367, 10.17, 10.406], [8.943, 1.1, 16.083], [4.909, 3.049, 14.803], [8.207, 9.615, 14.414], [6.119, 1.272, 13.99], [1.699, 0.781, 18.224], [10.422, 2.755, 15.446], [6.877, 7.906, 18.372], [9.357, 9.333, 16.005], [2.47, 6.442, 14.915], [4.768, 0.954, 11.368]]}, "structure_after_r2SCAN": {"cell_angstrom": [10.5, 10.5, 29.0], "elements": "O O O O O Si O Si O O O O Si O Si O Si O Si O O O O Si O Si Si Si O Si O O O Si O Si Si O Si Si O O Si O O Si O Si O O O O O O O Si Si O O O O Si O O O O O O Si O O Si O Hf O O O O Hf Hf O O Hf O O Hf O O Hf O Hf O O O O O Hf O Hf O O O O O O O Hf O O O Hf Hf Hf O O Hf O Hf Hf O O O Hf Hf Hf O O O O O O Hf Hf Hf O O Hf O O O O O O Hf Zr O O O O O O O O O Zr Zr O O Zr O O Zr Gd O Zr O Gd", "tags": "00010111010101100110000000010110111000000010110111001100010111111011110112222121121122112121222212112222122121122112121222111122211211121111121211111111111111111111111", "positions_angstrom": [[1.98, 3.914, 7.848], [7.871, 2.614, 7.966], [5.545, 5.747, 6.47], [5.91, 6.494, 12.435], [4.013, 0.08, 5.89], [2.442, 4.687, 15.462], [3.494, 3.019, 10.472], [0.362, 4.767, 11.491], [9.98, 6.447, 5.088], [8.96, 2.607, 13.374], [4.756, 4.007, 8.238], [0.382, 0.256, 13.218], [0.583, 4.335, 8.578], [6.924, 9.621, 9.905], [4.98, 7.713, 11.868], [0.914, 9.46, 8.827], [7.845, 2.907, 6.351], [0.692, 3.184, 11.658], [2.132, 10.408, 9.483], [8.814, 4.104, 5.83], [8.344, 1.584, 5.515], [6.611, 7.559, 8.147], [1.002, 4.284, 5.434], [5.262, 9.753, 6.506], [1.362, 9.98, 6.314], [8.335, 0.04, 6.038], [10.143, 5.045, 5.928], [0.352, 9.984, 11.715], [5.351, 8.254, 5.882], [5.689, 4.907, 12.177], [1.031, 0.543, 15.744], [2.798, 0.661, 8.141], [9.432, 5.024, 12.206], [8.108, -0.046, 10.669], [4.098, 1.024, 15.707], [9.176, 7.733, 5.726], [5.084, 4.227, 6.668], [10.095, 8.07, 7.023], [2.203, 3.553, 6.26], [0.196, 9.522, 7.379], [6.27, 3.27, 6.1], [4.989, 9.603, 8.093], [1.085, 10.009, 14.493], [9.394, 0.018, 7.293], [8.837, 0.938, 9.661], [4.917, 3.433, 9.725], [2.123, 1.965, 5.955], [7.183, 3.637, 16.284], [9.318, 9.602, 11.32], [5.454, 4.712, 10.598], [6.756, 10.362, 6.377], [8.835, 9.25, 5.109], [5.231, 9.145, 12.602], [2.546, 9.376, 14.149], [10.26, 2.956, 8.75], [2.582, 0.539, 6.542], [6.294, 7.138, 6.6], [5.123, 7.848, 10.266], [7.734, 7.048, 5.919], [4.442, 4.179, 12.99], [8.437, 3.278, 10.636], [8.477, 3.686, 12.206], [6.998, 4.107, 12.676], [1.543, 5.435, 12.371], [1.148, 0.5, 10.713], [10.331, 5.324, 7.531], [5.807, 2.126, 9.898], [0.607, 5.179, 9.953], [8.807, 2.477, 9.266], [4.998, 9.126, 15.929], [3.7, 4.014, 5.852], [5.883, 8.655, 9.096], [2.155, 3.433, 14.407], [1.253, 6.746, 21.954], [4.75, 0.063, 23.482], [10.002, 0.377, 21.655], [4.749, 2.87, 23.42], [0.261, 8.612, 14.784], [8.253, 1.496, 21.949], [4.47, -0.139, 17.392], [3.513, 7.264, 12.322], [1.25, 0.064, 23.477], [4.988, 5.783, 18.044], [8.269, 2.016, 19.716], [4.754, 8.123, 23.428], [4.753, 6.747, 21.958], [3.927, 4.267, 16.006], [2.716, 9.311, 17.541], [3.003, 9.412, 23.053], [1.186, 9.428, 19.486], [10.004, 9.414, 23.051], [9.626, 4.752, 18.589], [3.002, 0.378, 21.662], [8.253, 5.311, 23.479], [4.748, 5.31, 23.482], [6.506, 8.155, 21.477], [3.052, 2.713, 19.384], [10.002, 5.63, 21.66], [8.275, 0.728, 17.95], [4.591, 9.376, 19.283], [1.251, 5.31, 23.475], [3.002, 5.63, 21.659], [1.249, 2.87, 23.414], [6.502, 5.631, 21.666], [-0.314, 1.9, 17.744], [2.996, 2.9, 21.464], [10.0, 4.159, 23.044], [6.497, -0.197, 17.91], [10.002, 8.15, 21.474], [8.266, 7.142, 19.723], [-0.313, 3.047, 19.386], [2.998, 4.16, 23.046], [4.751, 1.496, 21.953], [8.293, 9.727, 19.554], [2.992, 6.49, 17.932], [6.504, 9.413, 23.058], [4.826, 1.757, 19.886], [1.251, 1.495, 21.946], [6.514, 8.663, 19.397], [1.255, 8.121, 23.423], [8.251, 2.872, 23.418], [9.997, 2.901, 21.461], [1.035, 5.699, 18.166], [4.444, 9.964, 14.312], [9.912, 8.434, 19.355], [9.779, 9.736, 17.581], [6.5, 2.904, 21.467], [6.502, 0.381, 21.668], [8.254, 8.123, 23.431], [1.218, 1.617, 19.823], [2.986, 1.373, 17.94], [6.5, 4.161, 23.05], [6.349, 3.115, 19.404], [2.95, 8.12, 19.276], [6.446, 2.846, 15.088], [8.257, 0.064, 23.479], [8.147, 6.111, 17.821], [6.82, 4.958, 19.099], [4.489, 4.006, 18.828], [-0.365, 7.103, 17.84], [8.735, 3.966, 16.068], [3.011, 8.154, 21.472], [1.235, 6.912, 19.858], [8.253, 6.75, 21.959], [7.617, 1.028, 13.9], [7.339, 0.75, 11.849], [8.242, 7.284, 16.176], [7.016, 2.547, 17.562], [1.206, 4.427, 16.524], [1.51, 4.082, 19.285], [6.502, 5.063, 16.686], [1.006, 8.535, 11.984], [3.42, 1.582, 12.994], [4.672, 6.864, 19.835], [2.586, 3.217, 12.214], [1.857, 7.269, 13.243], [3.432, 10.028, 10.337], [8.522, 0.851, 15.88], [4.456, 2.682, 14.614], [7.935, 9.587, 14.08], [5.621, 1.004, 13.688], [1.24, 0.264, 17.947], [10.392, 2.67, 15.462], [6.371, 7.322, 17.963], [8.957, 8.946, 15.622], [2.295, 6.184, 14.928], [4.955, 0.739, 11.292]]}, "run_times": ["melt and quench of 2 cells with the learned potential PET-MAD, 64 runs (167 atoms): 2,199 to 8,080 s each on 4 vCPUs (AMD EPYC, Intel Xeon).", "r²SCAN relaxation in VASP, 128 runs (167 atoms): 835 to 5,429 s each on 16 vCPUs (AMD EPYC, Intel Xeon).", "HSE06 single point in VASP, 4 runs (167 atoms): 1,705 to 3,071 s each on 16 vCPUs (AMD EPYC, Intel Xeon)."]}